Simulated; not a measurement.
{"formula": "CaNiOs2O8", "space_group": "Cmmm", "property": "band gap", "method": {"name": "HSE06, without phonons or spin–orbit coupling", "program": "dft", "known_error": "In our tests on 44 magnetic insulators of 3d metals, HSE06 missed the measured gap, mostly an edge of absorption, by 0.7 eV on average, and was usually too wide."}, "notes": ["Whether the gap is direct is judged in the zone of the magnetic cell, which is twice as large as the crystal's primitive cell and folds its bands.", "HSE06 with spin–orbit coupling isn't set up here for magnets.", "Spin–orbit coupling, which is left out, may change this gap.", "The remaining notes are on the crystal's structure and ground state.", "r²SCAN+U can choose the wrong magnetic order, or give one to a crystal that really has none."], "caution": "Some of these results are doubtful; see the notes after them.", "values": {"band_gap_eV": 0.67, "gap_type": "indirect", "least_direct_gap_eV": 1.03, "band_gap_with_spin_orbit_eV": null, "sizes_of_the_largest_moments_within_atomic_spheres_μB": {"Ni": 1.71}}, "structure": {"cell": {"a": 6.537, "b": 6.793, "c": 6.268}, "sites": [["Ca", "2a", 0, 0, 0], ["Ni", "2d", 0, 0, 0.5], ["Os", "4l", 0, 0.5, 0.257], ["O", "4i", 0, 0.3296, 0], ["O", "4j", 0, 0.3097, 0.5], ["O", "8o", 0.2245, 0, 0.2734]], "relaxed_in": "r²SCAN+U (U = 2.4 eV on Ni)", "starting_structure": "a calculated one from the Alexandria database"}, "ground_state": {"method": "r²SCAN+U", "program": "dft", "energy_above_hull_meV_per_atom": 58, "band_gap_eV": 0.0, "band_gap_with_spin_orbit_eV": 0.0, "magnetic_order": "antiferromagnetic"}, "notes_on_the_results": {"notes": ["HSE06's state is the lower of two that were found with the d or f orbitals filled differently, by 1 meV per atom.", "HSE06 can hold up moments and open a false gap in a compound of a 4d or 5d metal that is really a metal, as many ruthenates and molybdates are.", "The structure was relaxed as a metal's, since r²SCAN+U leaves it no gap.", "The remaining notes are on the crystal's structure and ground state.", "The crystal comes out as a metal with its U, which suits insulators: a U favours moments, and an order of charges or orbitals that would open a gap can be missed."]}, "run_times": {"this_property": ["HSE06 single point with band energies, 5 runs (24 atoms, 54 k-points, spin-polarised): from 67 s (bands at 7 k-points) to 3.0 min (bands at 15 k-points) on 16 vCPUs, summing to 11 min.", "PBEsol+U single point, 2 runs (24 atoms, 3×3×3 k-mesh, spin-polarised): 10 to 12 s each on 4 vCPUs (Intel Xeon).", "PBEsol+U search for the lowest filling of the orbitals (24 atoms, 3×3×3 k-mesh, spin-polarised, light settings): 5.5 min on 4 vCPUs (Intel Xeon).", "Together these used 3.3 vCPU-hours."]}}